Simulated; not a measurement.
{"formula": "MoCrB2", "space_group": "I4_1md", "property": "Bader charges", "method": {"name": "r²SCAN, with Bader's analysis of the density", "program": "our DFT code", "known_error": "In our tests on over 100 crystals, our DFT code's and VASP's mean charges of an element differed by 0.01 e in the median, and by about 0.3 e at most, in perchlorates, where our DFT code's match a calculation with all the electrons."}, "notes": ["A Bader charge is not an oxidation state: in a salt it's usually smaller, and in an alloy it also counts how the atoms share the space.", "Our own script averages the atoms' charges, and gives any maximum of the density on a bond between two like atoms of a non-metal or metalloid to those atoms.", "Electrons between the atoms, as in an electride, count as an atom's unless the density has a maximum there.", "The remaining notes are on the crystal's structure and ground state.", "r²SCAN puts the magnetic metals Cr, Fe and Co too low in energy beside many of their compounds, so one that has been made can seem unstable, most of all where that element is among its competing phases.", "r²SCAN can give a metal moments that are too large, or that the real one lacks, and can choose the wrong order."], "values": {"mean_charges_e": {"Mo": 0.72, "Cr": 0.87, "B": -0.8}, "mean_basin_volumes_Å3": {"Mo": 12.4, "Cr": 9.0, "B": 8.1}}, "structure": {"cell": {"a": 3.037, "c": 16.335}, "sites": [["Mo", "4a", 0, 0, 0], ["Cr", "4a", 0, 0, 0.394], ["B", "4a", 0, 0, 0.5446], ["B", "4a", 0, 0, 0.8565]], "relaxed_in": "r²SCAN", "starting_structure": "a calculated one from the Open Quantum Materials Database"}, "ground_state": {"method": "r²SCAN", "program": "our DFT code", "energy_above_hull_meV_per_atom": 29, "magnetic_order": "antiferromagnetic"}, "run_times": {"this_property": ["Our DFT code, r²SCAN single point with Bader charges (16 atoms, 576 k-points, spin-polarised): 62 s on 16 vCPUs (AMD EPYC)."]}}